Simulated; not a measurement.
{"formula": "LaSnGe", "space_group": "Cmcm", "property": "Bader charges", "method": {"name": "r²SCAN, with Bader's analysis of the density", "program": "our DFT code", "known_error": "In our tests on over 100 crystals, our DFT code's and VASP's mean charges of an element differed by 0.01 e in the median, and by about 0.3 e at most, in perchlorates, where our DFT code's match a calculation with all the electrons."}, "notes": ["A Bader charge is not an oxidation state: in a salt it's usually smaller, and in an alloy it also counts how the atoms share the space.", "Our own script averages the atoms' charges, and gives any maximum of the density on a bond between two like atoms of a non-metal or metalloid to those atoms.", "Electrons between the atoms, as in an electride, count as an atom's unless the density has a maximum there.", "The values leave out spin–orbit coupling."], "caution": "The crystal's structure or ground state is in some doubt; see the notes after the results.", "structure": {"cell": {"a": 4.27, "b": 18.887, "c": 4.037}, "sites": [["La", "4c", 0, 0.0967, 0.25], ["Sn", "4c", 0, 0.2784, 0.25], ["Ge", "4c", 0, 0.4583, 0.25]], "relaxed_in": "r²SCAN", "starting_structure": "a calculated one from the Alexandria database"}, "values": {"mean_charges_e": {"La": 1.4, "Sn": -0.45, "Ge": -0.96}, "mean_basin_volumes_Å3": {"La": 24.4, "Sn": 31.9, "Ge": 25.1}}, "ground_state": {"method": "r²SCAN", "program": "our DFT code", "energy_above_hull_meV_per_atom": 96, "magnetic_order": "none"}, "notes_on_the_results": {"notes": ["The remaining notes are on the crystal's structure and ground state.", "Another structure of this formula, one built by analogy with a form of GdSnGe, in space group Cmcm too but with its atoms arranged differently, lies 74 meV per atom below the crystal."]}, "run_times": {"this_property": ["Our DFT code, r²SCAN single point with Bader charges (6 atoms, 540 k-points): 23 s on 4 vCPUs (AMD EPYC)."]}}